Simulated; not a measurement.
{"formula": "MnNi4Zn3", "space_group": "R-3m", "property": "relaxed structure and formation energy", "method": {"name": "r²SCAN", "program": "dft", "known_error": "On magnetic metals in our tests, it missed measured formation enthalpies by 0.08 eV per atom and volumes by 2% on average."}, "notes": ["A learned potential took the relaxation's first steps, and DFT finished it. No distortion of lower symmetry was looked for, except any that an order of spins or orbitals brings, so the crystal may be unstable against one.", "The hull is built from a list of measured and predicted phases of these elements, in the same method. Most of those were relaxed by a learned potential and then loosely by DFT, which in a few left the potential's cell as it was.", "In our tests the cohesive energies of 22 transition metals missed by 0.4 eV per atom on average, and a compound carries its elements' errors in proportion.", "The states at the Fermi level are averaged over about 0.1 eV.", "A label such as Ni1 counts that element's sites, in the structure's order.", "The formation energy is relative to antiferromagnetic δ-Mn (lower in r²SCAN than its usual form), ferromagnetic fcc Ni and hcp Zn.", "Our list of phases has no other structure of this formula, so none was compared.", "r²SCAN can give a metal moments that are too large, or that the real one lacks, and can choose the wrong order."], "structure": {"cell": {"a": 4.051, "c": 19.843}, "sites": [["Mn", "3a", 0, 0, 0], ["Ni", "6c", 0, 0, 0.1257], ["Ni", "6c", 0, 0, 0.376], ["Zn", "3b", 0, 0, 0.5], ["Zn", "6c", 0, 0, 0.251]], "relaxed_in": "r²SCAN", "before_relaxation": {"source": "a calculated one from the Alexandria database", "space_group": "R-3m", "cell": {"a": 4.094, "c": 20.069}, "sites": [["Mn", "3a", 0, 0, 0], ["Ni", "6c", 0, 0, 0.1252], ["Ni", "6c", 0, 0, 0.3756], ["Zn", "3b", 0, 0, 0.5], ["Zn", "6c", 0, 0, 0.2514]]}}, "values": {"formation_energy_eV_per_atom": -0.251, "energy_above_hull_meV_per_atom": 16, "cohesive_energy_eV_per_atom": 3.53, "band_gap_eV": 0.0, "states_at_fermi_level_per_eV_per_atom": 0.29, "unenhanced_sommerfeld_coefficient_mJ_per_K2_per_mol_of_atoms": 0.69, "density_g_per_cm3": 8.58, "volume_Å3_per_atom": 11.75, "magnetic_order": "ferromagnetic", "kind_of_order_is_decided_in_this_method": true, "net_moment_μB_per_formula_unit": 5.4, "dimensions_of_bonding": 3, "is_polar": false, "nearest_neighbours_Å": {"Ni–Zn": 2.46, "Mn–Ni": 2.49}, "neighbours": {"Mn": "8 Ni at 2.49 Å and 6 Zn at 2.85 Å", "Ni1": "7 Zn (3 at 2.48 and 4 at 2.49 Å), 1 Mn at 2.49 Å and 6 Ni (3 at 2.85 and 3 at 2.86 Å)", "Ni2": "5 Zn (1 at 2.46, 3 at 2.47 and 1 at 2.48 Å), 3 Mn at 2.49 Å and 6 Ni (3 at 2.86 and 3 at 2.89 Å)", "Zn1": "8 Ni (2 at 2.46 and 6 at 2.48 Å) and 6 Zn at 2.88 Å", "Zn2": "8 Ni (3 at 2.47, 1 at 2.48 and 4 at 2.49 Å), 3 Mn at 2.85 Å and 3 Zn at 2.88 Å"}, "lowest_mixture_of_other_formulas": [{"formula": "NiZn", "space_group": "P4/mmm", "share_of_atoms": 0.5, "formation_energy_eV_per_atom": -0.254, "structure_is_from": "the Materials Project"}, {"formula": "MnNi2Zn", "space_group": "Fm-3m", "share_of_atoms": 0.5, "formation_energy_eV_per_atom": -0.28, "structure_is_from": "the Materials Project"}], "energy_above_that_mixture_meV_per_atom": 16}, "notes_on_the_results": {"notes": ["The relaxed crystal is itself among the listed phases, one from Alexandria."]}, "run_times": {"relaxation_and_ground_state": ["The learned potential PET-OMat, first guess at the structure, which DFT may not use (8 atoms): 8 s on 4 vCPUs (Intel Xeon).", "r²SCAN single point, 6 runs (8 atoms, spin-polarised): from 22 s (500 k-points, light settings) to 1.7 min (864 k-points) on 4 vCPUs, summing to 5.3 min.", "r²SCAN single point, 8 runs (spin-polarised): from 14 s (16 atoms, 256 k-points, light settings) to 6.5 min (16 atoms, 432 k-points) on 16 vCPUs, summing to 13 min.", "r²SCAN relaxation (8 atoms, 500 k-points, spin-polarised, 5 steps): 71 s on 16 vCPUs (AMD EPYC).", "r²SCAN single point with band energies (8 atoms, 864 k-points, bands at 213 k-points, spin-polarised): 46 s on 16 vCPUs (AMD EPYC).", "Together these used 4.4 vCPU-hours."]}}